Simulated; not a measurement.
{"formula": "Am2O2(SO4)", "space_group": "C2/c", "property": "relaxed structure and formation energy", "method": {"name": "r²SCAN", "program": "dft", "known_error": "On compounds of Pa to Cm in our tests, with or without rVV10, it missed over 50 measured formation enthalpies by 0.07 to 0.08 eV per atom and 147 volumes by 2.2% on average."}, "notes": ["DFT took every step of the relaxation. No distortion of lower symmetry was looked for, except any that an order of spins or orbitals brings, so the crystal may be unstable against one.", "The values with spin–orbit coupling rest on a further run, with no atom moved and the spins started along c. All the others leave it out. With Pa to Cm we haven't tested the coupling's effect on the formation energy against measurement, and it can differ much between functionals and between programs.", "The hull is built from a list of measured and predicted phases of these elements, in the same method. Most of those were relaxed by a learned potential and then loosely by DFT, which in a few left the potential's cell as it was.", "In our tests the cohesive energies of Th to Cm missed by up to 1 eV per atom.", "The density takes Am's mass number as 243.", "A label such as O1 counts that element's sites, in the structure's order.", "Rough estimates, from structures that learned potentials relaxed, put some other structures of this formula higher, and DFT didn't calculate them.", "Nearly all the compounds of Am from which the hull is built are copies of like elements' compounds, so a missing competing phase is likelier than usual.", "A partly filled 5f shell has several states in r²SCAN, and a calculation can end in one that is up to 0.1 eV per atom above the lowest, with another gap and another ranking of the magnetic orders. In our tests against measurement, r²SCAN bound trivalent americium too weakly, by about 0.8 eV for each Am atom, and tetravalent by 0.4. So it can make americium divalent where it really isn't.", "The moments on americium are the spins alone, without the orbital moment. In trivalent americium, the usual kind, the orbital moment cancels the spin, so americium may really have no moment.", "Americium has no stable isotope, so this crystal is radioactive.", "r²SCAN can give a metal moments that are too large, or that the real one lacks, and can choose the wrong order."], "caution": "Some of these results are doubtful; see the notes after them.", "structure": {"cell": {"a": 14.134, "b": 4.199, "c": 8.172, "beta": 107.08}, "sites": [["Am", "8f", 0.1678, 0.0082, 0.0838], ["S", "4e", 0, 0.4473, 0.25], ["O", "8f", 0.001, 0.2391, 0.3976], ["O", "8f", 0.0903, 0.3557, 0.7941], ["O", "8f", 0.2467, 0.4845, 0.6234]], "relaxed_in": "r²SCAN", "before_relaxation": {"source": "a guess, made by putting other elements into another crystal's structure, with its cell estimated from like compounds, by learned potentials and a fit to DFT's volumes", "space_group": "C2/c", "cell": {"a": 14.072, "b": 4.189, "c": 8.186, "beta": 107.05}, "sites": [["Am", "8f", 0.1684, 0.007, 0.0839], ["S", "4e", 0, 0.4404, 0.25], ["O", "8f", 0.0007, 0.2333, 0.3967], ["O", "8f", 0.0903, 0.3647, 0.7944], ["O", "8f", 0.2471, 0.4867, 0.6235]]}}, "values": {"formation_energy_eV_per_atom": -2.599, "energy_above_hull_meV_per_atom": 0, "cohesive_energy_eV_per_atom": 5.33, "band_gap_eV": 0.0, "states_at_fermi_level_per_eV_per_atom": 0.12, "unenhanced_sommerfeld_coefficient_mJ_per_K2_per_mol_of_atoms": 0.29, "density_g_per_cm3": 8.8, "volume_Å3_per_atom": 12.88, "magnetic_order": "ferromagnetic", "kind_of_order_is_decided_in_this_method": false, "net_moment_μB_per_formula_unit": 12.0, "formation_energy_with_spin_orbit_eV_per_atom": -2.629, "band_gap_with_spin_orbit_eV": 0.0, "states_at_fermi_level_with_spin_orbit_per_eV_per_atom": 0.21, "dimensions_of_bonding": 3, "is_polar": false, "nearest_neighbours_Å": {"S–O": 1.47, "Am–O": 2.33}, "neighbours": {"Am": "8 O at 2.33 to 2.76 Å [1 more O at 3.32 Å]", "S": "4 O (2 at 1.47 and 2 at 1.49 Å)", "O1": "1 S at 1.49 Å and 2 Am at 2.62 Å", "O2": "1 S at 1.47 Å and 2 Am at 2.72 and 2.76 Å", "O3": "4 Am at 2.33 to 2.38 Å"}, "shortest_distances_of_other_pairs_Å": {"Am–Am": 3.64}, "lowest_mixture_of_other_formulas": [{"formula": "Am2(SO4)3", "space_group": "C2/c", "share_of_atoms": 0.569, "formation_energy_eV_per_atom": -2.126, "structure_is_by_analogy": true}, {"formula": "Am11O20", "space_group": "P-1", "share_of_atoms": 0.378, "formation_energy_eV_per_atom": -3.176, "structure_is_by_analogy": true}, {"formula": "Am2O2S", "space_group": "P-3m1", "share_of_atoms": 0.053, "formation_energy_eV_per_atom": -2.934, "structure_is_by_analogy": true}], "energy_above_that_mixture_meV_per_atom": -34}, "notes_on_the_results": {"notes": ["The states at the Fermi level are averaged over about 0.1 eV. Its bands overlap so little that this average may be what gives it most of them, so they and the Sommerfeld coefficient are only rough.", "Through its 8 O, Am shares edges with 7 Am, and corners with 2 Am and 4 S. Through its 4 O, S shares corners with 8 Am.", "The formation energy is relative to distorted double hcp Am (antiferromagnetic in r²SCAN, unlike the real metal), orthorhombic S₈ and O₂ molecules.", "The relaxed crystal is itself among the listed phases, one built by analogy with a form of La₂SO₆.", "The magnetic order is undecided, since the lowest states are too close to rank with confidence.", "Any gap is under 0.05 eV, as the valence and conduction bands touch or nearly do. r²SCAN puts the filled 5f levels of americium too high and the empty ones too low, which can close a gap, and then makes its magnetic order unreliable. Such salts are usually insulators, so the real crystal may well have a gap.", "With spin–orbit coupling it has no gap, as the valence and conduction bands, of both spins together, overlap by at least 0.02 eV. Without it there is none, as they touch."]}, "run_times": {"relaxation_and_ground_state": ["r²SCAN single point (18 atoms, 36 k-points, spin-polarised): 1.8 min on 4 vCPUs (Intel Xeon).", "r²SCAN single point, 14 runs (spin-polarised): from 38 s (18 atoms, 96 k-points, light settings) to 4.0 min (36 atoms, 216 k-points) on 16 vCPUs, summing to 24 min.", "r²SCAN relaxation (18 atoms, 200 k-points, spin-polarised, 7 steps): 6.7 min on 16 vCPUs (Intel Xeon).", "r²SCAN single point with band energies, 3 runs (18 atoms, 432 k-points, spin-polarised): from 2.3 min (bands at 31 k-points) to 4.7 min (bands at 283 k-points) on 16 vCPUs (Intel Xeon), summing to 11 min.", "r²SCAN single point with density of states (18 atoms, 96 k-points, 768-point k-mesh for the density of states, spin-polarised): 94 s on 16 vCPUs (Intel Xeon).", "r²SCAN+SOC single point with density of states (18 atoms, 96 k-points, 768-point k-mesh for the density of states): 11 min on 16 vCPUs (Intel Xeon).", "r²SCAN+SOC single point with band energies (18 atoms, 96 k-points, bands at 19 k-points): 6.4 min on 16 vCPUs (Intel Xeon).", "Together these used 16 vCPU-hours."]}}